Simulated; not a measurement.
{"formula": "K4PbCl6", "space_group": "R-3c", "property": "relaxed structure and formation energy", "method": {"name": "r²SCAN+rVV10", "program": "dft"}, "notes": ["A learned potential took the relaxation's first steps, and DFT finished it. No distortion of lower symmetry was looked for, except any that an order of spins or orbitals brings, so the crystal may be unstable against one.", "The values with spin–orbit coupling rest on a further run, with no atom moved. All the others leave it out. In our tests on four compounds of Pb, formation energies lay 0.12 eV per atom below measured enthalpies on average without the coupling, and 0.03 below with it.", "The hull is built from a list of measured and predicted phases of these elements, in the same method. Most of those were relaxed by a learned potential and then loosely by DFT, which in a few left the potential's cell as it was.", "Without spin–orbit coupling, which lowers free atoms of Tl, Pb, Bi and Po, the cohesive energy is too high.", "A label such as K1 counts that element's sites, in the structure's order.", "The formation energy is relative to bcc K, fcc Pb and Cl₂ molecules.", "Our list of phases has no other structure of this formula, so none was compared.", "Without spin–orbit coupling, the gap in r²SCAN+rVV10 of a halide of Tl or Pb is typically about 10% too narrow.", "With spin–orbit coupling a gap in r²SCAN+rVV10 is usually too narrow, so it needn't be nearer the real one than the gap without."], "structure": {"cell": {"a": 12.299, "c": 15.05}, "sites": [["K", "6a", 0, 0, 0.25], ["K", "18e", 0.38, 0, 0.25], ["Pb", "6b", 0, 0, 0], ["Cl", "36f", 0.0328, 0.2018, 0.3892]], "relaxed_in": "r²SCAN+rVV10", "before_relaxation": {"source": "a calculated one from the Alexandria database", "space_group": "R-3c", "cell": {"a": 12.671, "c": 15.383}, "sites": [["K", "6a", 0, 0, 0.25], ["K", "18e", 0.3731, 0, 0.25], ["Pb", "6b", 0, 0, 0], ["Cl", "36f", 0.0324, 0.1984, 0.3903]]}}, "values": {"formation_energy_eV_per_atom": -2.042, "energy_above_hull_meV_per_atom": 32, "cohesive_energy_eV_per_atom": 3.37, "band_gap_eV": 4.75, "gap_is_direct": false, "least_direct_gap_eV": 4.79, "density_g_per_cm3": 2.91, "volume_Å3_per_atom": 29.87, "magnetic_order": "none", "formation_energy_with_spin_orbit_eV_per_atom": -2.015, "band_gap_with_spin_orbit_eV": 3.83, "least_direct_gap_with_spin_orbit_eV": 3.84, "dimensions_of_bonding": 3, "is_polar": false, "nearest_neighbours_Å": {"Pb–Cl": 2.85, "K–Cl": 3.12}, "neighbours": {"K1": "6 Cl at 3.12 Å [distorted KCl₆ trigonal prism]", "K2": "8 Cl at 3.20 to 3.43 Å", "Pb": "6 Cl at 2.85 Å [PbCl₆ octahedron]", "Cl": "1 Pb at 2.85 Å and 5 K at 3.12 to 3.43 Å"}, "shortest_distances_of_other_pairs_Å": {"K–Pb": 3.76}, "lowest_mixture_of_other_formulas": [{"formula": "K3PbCl5", "space_group": "Pnma", "share_of_atoms": 0.818, "formation_energy_eV_per_atom": -2.026, "structure_is_by_analogy": true}, {"formula": "KCl", "space_group": "Fm-3m", "share_of_atoms": 0.182, "formation_energy_eV_per_atom": -2.288, "structure_is_from": "the Materials Project"}], "energy_above_that_mixture_meV_per_atom": 32}, "notes_on_the_results": {"notes": ["The relaxed crystal is itself among the listed phases, one built by analogy with a form of Cs₄PbCl₆.", "No moments survive from a start with parallel spins.", "The band gap is indirect, from the zone-boundary point k = (0, 1, 0.5) to Γ. The least direct gap lies at a point near k = (0.06, 0.04, 1.29). Here k is in the reciprocal axes of the conventional cell."], "on_the_method": {"known_error": "On compounds with a large volume per atom in our tests, it missed measured formation enthalpies by 0.06 eV per atom and volumes by 1.7% on average. Its competing phases and elements may have used any of our builds. Put on one zero, their energies agreed within 0.13 meV per atom in nine of ten, but about one magnetic run in fifty ended in another state."}}, "run_times": {"relaxation_and_ground_state": ["The learned potential PET-MAD, first guess at the structure, which DFT may not use (22 atoms): 10 s on 4 vCPUs (Intel Xeon).", "r²SCAN+rVV10 single point, 2 runs (22 atoms): 9 s (54 k-points) and 10 s (3×3×3 k-mesh, spin-polarised) on 16 vCPUs (Intel Xeon).", "r²SCAN+rVV10 single point (22 atoms, 3×3×3 k-mesh): 15 s on 4 vCPUs (Intel Xeon).", "r²SCAN+rVV10 relaxation (22 atoms, 3×3×3 k-mesh, 5 steps): 7 s on 16 vCPUs (Intel Xeon).", "r²SCAN+rVV10 single point with band energies, 3 runs (22 atoms, 3×3×3 k-mesh): from 8 s (bands at 27 k-points) to 19 s (bands at 31 k-points) on 16 vCPUs (Intel Xeon), summing to 45 s.", "r²SCAN+rVV10+SOC single point with band energies, 2 runs (22 atoms, 3×3×3 k-mesh): 28 s (bands at 11 k-points) and 40 s (with a search for the band edges over many further k-points) on 16 vCPUs (Intel Xeon).", "Together these used 39 vCPU-minutes."]}}